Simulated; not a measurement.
{"formula": "Cr5B3", "space_group": "I4/mcm", "property": "surface energy and work function", "of": {"face": "(1 0 1)", "termination": "half a plane of B, with Cr at 0.32 Å, B at 0.63 Å and Cr at 1.07 Å beneath it as cut"}, "method": {"name": "r²SCAN on a slab", "program": "dft", "known_error": "In our r²SCAN tests, work functions were 0.2 eV too low on average and up to 0.7 (37 faces of 16 crystals), and five elements' mean surface energies within 21% of measurement; compounds' are untested."}, "notes": ["The slab has no spin, so any moment that Cr would take up at the face is left out.", "The surface stress is rough: in our test on one face of a metal, it went from 0.8 to 1.9 N/m with the mesh and the thickness.", "The cut leaves half of one plane on each side, and a face that ends in a whole plane can have very different values.", "The cut breaks 46.0 Cr–Cr (2.47 to 2.88 Å) and 42.7 Cr–B (2.15 to 2.47 Å) bonds per nm², for the two new faces together.", "The slab is bare and stoichiometric. A learned potential (PET-OMat) chose its cut and starting positions, from which r²SCAN relaxed it. A reconstruction may have been missed, and no other thickness was tried.", "The remaining notes are on the crystal's structure and ground state.", "r²SCAN puts the magnetic metals Cr, Fe and Co too low in energy beside many of their compounds, so one that has been made can seem unstable, most of all where that element is among its competing phases."], "structure": {"cell": {"a": 5.41, "c": 9.862}, "sites": [["Cr", "4c", 0, 0, 0], ["Cr", "16l", 0.1714, 0.6714, 0.1459], ["B", "4a", 0, 0, 0.25], ["B", "8h", 0.382, 0.882, 0]], "relaxed_in": "r²SCAN", "starting_structure": "a calculated one from the Materials Project", "slab": {"atoms": 96, "thickness_A": 14.2, "surface_cell": {"a": 5.41, "b": 11.25, "gamma": 90.0}}}, "values": {"surface_energy_J_per_m2": 3.79, "work_function_eV": 4.62, "tensile_surface_stress_averaged_over_directions_N_per_m": 2.7, "outer_atoms_move_out_from_slab_middle_A": {"B": -0.31}}, "measured": ["Measured on Cr5B3 (I4/mcm): work function 2.74 eV (298 K).", "Measured on Cr5B3 (I4/mcm): work function 2.72 eV (thermionic emission)."], "ground_state": {"method": "r²SCAN", "program": "dft", "energy_above_hull_meV_per_atom": 39, "magnetic_order": "none"}, "notes_on_the_results": {"notes": ["Another cut of this face gives 3.8 J/m², as the mean of its two sides."]}, "run_times": {"this_property": ["The learned potential PET-OMat, first guess at the structure, which DFT may not use (16 atoms): 8 s on 4 vCPUs (Intel Xeon).", "The learned potential PET-OMat, screening and relaxations of candidate slabs, 4 runs (at most 112 atoms): from 46 s (1 face) to 1.9 min (13 faces) on 16 vCPUs, summing to 4.7 min.", "r²SCAN relaxation in a fixed cell, 6 runs (cell with vacuum): from 2.0 min (48 atoms, 49 k-points, 5 steps) to 32 min (96 atoms, 28 k-points, 7 steps) on 16 vCPUs (AMD EPYC), summing to 78 min.", "r²SCAN single point, 12 runs: from 19 s (16 atoms, 1,377 k-points) to 13 min (96 atoms, 45 k-points, cell with vacuum) on 16 vCPUs, summing to 43 min.", "Together these used 34 vCPU-hours.", "These runs were for 6 cuts of its faces together."]}}